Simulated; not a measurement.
{"formula": "Cs3KRu2O8", "space_group": "P-3m1", "property": "refractive index and optical absorption", "method": {"name": "r²SCAN by independent particles, moved to HSE06's gap, without excitons, local fields, phonons or spin–orbit coupling", "program": "dft", "known_error": "We have no test on magnets, and in our tests on 54 other crystals with direct gaps over 1.2 eV, it missed the refractive index measured below the gap by 3% on average."}, "notes": ["In a magnet one shift for all transitions is crude, and those within an ion's own shell, which colour many such crystals, are missing.", "The onsets share the error of HSE06's gap. In our one test on a magnet of a 4d or 5d metal HSE06's gap was about 2 eV wider than the measured one, and in 44 magnetic insulators of 3d metals it missed by 0.7 eV on average.", "The remaining notes are on the crystal's structure and ground state.", "r²SCAN can choose the wrong magnetic order, or give one to a crystal that really has none."], "caution": "Some of these results are doubtful; see the notes after them.", "structure": {"cell": {"a": 6.419, "c": 8.386}, "sites": [["Cs", "1a", 0, 0, 0], ["Cs", "2d", "1/3", "2/3", 0.3405], ["K", "1b", 0, 0, 0.5], ["Ru", "2d", "1/3", "2/3", 0.7859], ["O", "2d", "1/3", "2/3", 0.9941], ["O", "6i", 0.1854, 0.8146, 0.7041]], "relaxed_in": "r²SCAN", "starting_structure": "a calculated one from the Alexandria database"}, "values": {"refractive_index_at_long_wavelengths": 1.85, "electronic_permittivity": 3.42, "refractive_index_at_589_nm": 1.92, "refractive_index_at_589_nm_by_polarisation": {"across c": 1.9, "along c": 1.95}, "birefringence_at_long_wavelengths": 0.058, "birefringence_at_589_nm": 0.061, "abbe_number": null, "onset_of_direct_absorption_at_1_per_μm_eV": 2.68, "onset_above_band_gap_eV": 0.01, "onset_of_direct_absorption_at_10_per_μm_eV": 3.55, "direct_absorption_at_589_nm_per_μm": 0, "efficiency_of_an_ideal_solar_cell_0.5_μm_thick_by_direct_absorption_percent": 5.6}, "ground_state": {"method": "r²SCAN", "program": "dft", "energy_above_hull_meV_per_atom": 1, "magnetic_order": "antiferromagnetic"}, "notes_on_the_results": {"notes": ["Every transition is moved up by 1.32 eV, which makes the least direct gap 2.67 eV, as in HSE06. That is also its band gap.", "The transition across r²SCAN's least direct gap is weak: its Kane energy 2|p|²/m is 0.01 eV, as a mean over polarisations (0.02 across c and 0.01 along c). No transition at that point up to 3.0 eV higher has a mean Kane energy of 1 eV.", "Some polarisation reaches 1 per μm at 2.67 eV, and at 2.75 eV all of them do, a spread of 0.08 eV. By axis, it is first reached at 2.67 eV across c and 2.74 eV along c.", "Up to 10 eV, the mean ε₂, smoothed by 0.1 eV, has 8 peaks, of which the lowest in energy and the most prominent are 0.52 at 2.8 eV, 5.1 at 5.0 eV, 5.1 at 6.5 eV and 5.6 at 7.2 eV.", "The mean index rises by 0.0815 from 656 to 486 nm, for an Abbe number of 11.2, which doesn't count, since the crystal absorbs at or near those wavelengths.", "Sunlight (AM1.5G) offers 4.3 mA/cm² above the band gap of 2.67 eV, of which a film 500 nm thick on a mirror, with no reflection at its front, absorbs 2.6. With only the radiative loss of a perfect absorber with that gap, a film's efficiency would be 5.6%.", "The order of its spins splits polarisations that the given structure makes alike, so the spread of the onsets is unsure, and the birefringence may owe something to that order.", "The remaining notes are on the crystal's structure and ground state.", "Without a U, the gap in r²SCAN of a compound with moments on an open d shell can be several times too narrow.", "The ground state leaves out spin–orbit coupling, which is strong on Ru, and can change or remove the moments, and with them the order and any gap."]}, "run_times": {"this_property": ["HSE06 single point with band energies (28 atoms, 16 k-points, bands at 5 k-points, spin-polarised): 87 s on 32 vCPUs (Intel Xeon).", "r²SCAN single point with independent-particle optics (28 atoms, 72 k-points, 249 bands, k·p interpolation between the k-points, spin-polarised): 2.8 min on 16 vCPUs (Intel Xeon).", "r²SCAN single point with independent-particle optics (28 atoms, 72 k-points, 1 k-point for the optics, 60 empty bands, spin-polarised): 67 s on 16 vCPUs (Intel Xeon).", "Together these used 1.8 vCPU-hours."]}}